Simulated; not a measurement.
{"formula": "Ca2NiC2", "space_group": "C2/c", "property": "orbital make-up of the electronic states", "method": {"name": "r²SCAN, with Löwdin's projections of the states", "program": "our DFT code", "known_error": "In our tests on 61 crystals, our DFT code and VASP agreed within 0.05 eV on a centre and 1 point on a share nine times in ten, but another choice of orbitals often changes a share by 10 to 60% of itself, and typically moves a centre by 0.1 eV, or by 0.3 for an early metal's d and 0.7 for a metal's p."}, "notes": ["Our DFT code projects the states on free atoms' orbitals, made orthogonal by Löwdin's method, and our own script averages over energy, so counts and shares are approximate.", "A shell's centre is the mean energy of the middle 80% of its filled states, over all its element's atoms, and its marks are the means around their 10% and 90% points. Its count includes its share of the bonds, so a formally empty shell has one too.", "Energies are from the Fermi level, and states are counted down to −12 eV, or −17 for C 2p. A shell may have gaps between its marks, so its centre is a mean and needn't be a level. Weight in a distant band can pull a mark far out, and the centre too.", "Densities of states are of both spins, and are converged to about 5%, except beside narrow peaks and in dips. Those at the Fermi level are averaged over about 0.1 eV, so beside a steep edge they take in its tail.", "The rest of the states lies in shells that aren't named, such as most elements' outer s, or in no orbital, as between the atoms. Most metals' empty p shells aren't projected on, so their neighbours' counts and shares take in part of that weight.", "The empty d shell of Ca is projected on for the shares, and not for the counts.", "The d shell of Ca is wide enough to take in part of the neighbours' states, so its weight at the Fermi level can be too high."], "structure": {"cell": {"a": 12.393, "b": 4.494, "c": 7.703, "beta": 127.25}, "sites": [["Ca", "8f", 0.1336, 0.229, 0.2151], ["Ni", "4e", 0, 0.7187, 0.25], ["C", "8f", 0.1832, 0.2686, 0.9311]], "relaxed_in": "r²SCAN", "starting_structure": "a calculated one from the Alexandria database"}, "values": {"filled_shells": {"Ni 3d": {"electrons_per_atom": 8.9, "centre_eV": -2.56, "lower_mark_eV": -4.4, "upper_mark_eV": -1.9}, "C 2p": {"electrons_per_atom": 3.6, "centre_eV": -5.42, "lower_mark_eV": -10.1, "upper_mark_eV": -1.7}}, "states_at_the_fermi_level_per_eV_per_atom": 0.48, "mean_states_per_eV_per_atom_in_ranges_from_the_fermi_level": {"−1.5 to 0 eV": 0.26, "−0.3 to 0 eV": 0.41, "0 to 0.3 eV": 0.45, "0 to 1.5 eV": 0.46}, "shares_at_the_fermi_level_percent": {"Ca 3d": 47, "C 2p": 19, "Ni 3d": 11, "the rest": 22}, "states_at_the_fermi_level_per_eV_per_atom_of_its_element": {"Ca 3d": 0.56, "Ni 3d": 0.27, "C 2p": 0.22}}, "ground_state": {"method": "r²SCAN", "program": "our DFT code", "energy_above_hull_meV_per_atom": 58, "magnetic_order": "none"}, "notes_on_the_results": {"notes": ["Within 1.5 eV of the Fermi level the density of states, per eV and atom and averaged over about 0.1 eV, is highest (0.66) at +1.35 eV. Within 1.5 eV of the Fermi level it is lowest (0.11) at the lower end of that range."]}, "run_times": {"this_property": ["Our DFT code, r²SCAN single point with density of states, 2 runs (10 atoms, 9×9×9 k-mesh, 17×17×17 k-mesh for the density of states): 67 to 73 s each on 16 vCPUs (AMD EPYC).", "Of these, the runs added for the analysis of the shells (methods run: r²SCAN) used 18 vCPU-minutes.", "Of these, the runs added for the analysis of the Fermi level (methods run: r²SCAN) used 19 vCPU-minutes.", "A calculation may also rest on runs that weren't added for it."]}}